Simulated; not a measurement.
{"formula": "GaNpBr4", "space_group": "Imma", "property": "effective masses", "method": {"name": "r²SCAN+rVV10 without spin–orbit coupling or phonons, as the bare bands' conductivity masses, averaged over each edge's carriers at 300 K", "program": "The DFT code and BoltzTraP2 26.3.1"}, "notes": ["A carrier's mass is the harmonic mean over directions.", "The distance to the next band is the least at one k-point, among the states within 0.1 eV of the edge.", "The masses are averaged over magnetic domains.", "The moments are held in their order, which a real crystal may have lost at 300 K. Another order, even of nearly the same energy, can halve or double a heavy mass.", "Values are capped at 50 mₑ. A heavier mass is only rough, and the interpolation's noise can make it far too light.", "In reality an actinide's 5f bands are much changed by spin–orbit coupling and by correlation, which are left out, so the figures for any edge that is made of them are only a rough guide.", "The remaining notes are on the crystal's structure and ground state.", "A partly filled 5f shell has several states in r²SCAN, and a calculation can end in one that is up to 0.1 eV per atom above the lowest, with another gap and another ranking of the magnetic orders.", "The ground state's moments on neptunium are the spins alone, without the orbital moments that spin–orbit coupling brings. The real moments on neptunium, and their order, may be quite different, or they may vanish.", "r²SCAN puts the filled 5f levels of neptunium too high and the empty ones too low, so the real gap may be much wider than r²SCAN's, as it was by 1.5 to 2 eV in our tests of three dioxides.", "r²SCAN+rVV10 can choose the wrong magnetic order, or give one to a crystal that really has none."], "caution": "Some of these results are doubtful; see the notes after them.", "values": {"electron_mass_mₑ": 23, "electron_masses_by_direction_mₑ": {"along a": 7.9, "along c": "over 50", "along b": "over 50"}, "electron_density_of_states_mass_mₑ": 13, "effective_density_of_conduction_states_at_300_K_per_cm3": 1.1e+21, "distance_to_the_next_conduction_band_of_its_spin_eV": 0.0, "hole_mass_mₑ": 3.2, "hole_masses_by_direction_mₑ": {"along a": 1.1, "along c": "over 50", "along b": "over 50"}, "hole_density_of_states_mass_mₑ": 6.4, "effective_density_of_valence_states_at_300_K_per_cm3": 4.1e+20, "distance_to_the_next_valence_band_of_its_spin_eV": 0.04}, "structure": {"cell": {"a": 8.647, "b": 8.155, "c": 12.534}, "sites": [["Ga", "4a", 0, 0, 0], ["Np", "4c", 0.25, 0.25, 0.25], ["Br", "8h", 0, 0.0066, 0.2495], ["Br", "8i", 0.2617, 0.25, 0.0233]], "relaxed_in": "r²SCAN+rVV10", "starting_structure": "a calculated one from the Alexandria database"}, "ground_state": {"method": "r²SCAN+rVV10", "program": "dft", "energy_above_hull_meV_per_atom": 147, "magnetic_order": "antiferromagnetic", "kind_of_order_is_decided_in_this_method": false}, "notes_on_the_results": {"notes": ["Electrons: 7.91 mₑ along a, 210 along c and 500 along b, with a harmonic mean of 22.5. Their density-of-states mass, with all bands and valleys, is 12.6 mₑ. At the edge's own wavevector, the next band of its spin lies 0.06 eV higher. Among the states within 0.1 eV of the edge, that vertical distance falls to zero.", "Holes: 1.07 mₑ along a, 1100 along c and 2600 along b, with a harmonic mean of 3.21. Their density-of-states mass, with all bands and valleys, is 6.43 mₑ. At the edge's own wavevector, the next band of its spin lies 0.14 eV lower. Among the states within 0.1 eV of the edge, that vertical distance falls to about 0.04 eV.", "The gap of these bands, 1.69 eV, is well under HSE06's, 2.98, so their edges may be other states than the real ones, or have other shapes.", "The magnetic cell is twice as large as the crystal's primitive cell. That folds the bands, so the next band can be the same one, brought from another wavevector.", "The remaining notes are on the crystal's structure and ground state.", "Its orders lie further apart than couplings of spins could put them, mostly by their fillings of the 5f orbitals, so the order is in doubt."], "on_the_method": {"known_error": "We have no test on magnets or on bands as narrow as its electrons' and holes', whose masses depend strongly on the functional, and whose real carriers often hop as small polarons."}}, "run_times": {"this_property": ["r²SCAN+rVV10 single point with band energies, 6 runs (24 atoms, 60 k-points, spin-polarised): from 9.4 min (bands at 21 k-points) to 20 min (bands at 320 k-points) on 16 vCPUs (Intel Xeon), summing to 91 min.", "BoltzTraP2, band interpolation and Boltzmann transport (24 atoms, 30 bands, 401 irreducible k-points): 5 s on 4 vCPUs (Intel Xeon).", "Together these used 24 vCPU-hours."]}}